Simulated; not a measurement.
{"formula": "SrZn(SO4)2", "space_group": "R-3", "property": "relaxed structure and formation energy", "method": {"name": "r²SCAN", "program": "dft", "known_error": "On oxides and halides in our tests, it missed measured formation enthalpies by 0.07 eV per atom and volumes by 1% on average. Its competing phases and elements may have used one too. Put on one zero, their energies agreed within 0.13 meV per atom in nine of ten, but about one magnetic run in fifty ended in another state."}, "notes": ["A learned potential took the relaxation's first steps, and DFT finished it. No distortion of lower symmetry was looked for, except any that an order of spins or orbitals brings, so the crystal may be unstable against one.", "The hull is built from a list of measured and predicted phases of these elements, in the same method. Most of those were relaxed by a learned potential and then loosely by DFT, which in a few left the potential's cell as it was.", "A label such as O1 counts that element's sites, in the structure's order.", "Our list of phases has no other structure of this formula, so none was compared.", "The gap in r²SCAN is typically 20 to 30% too narrow, by our tests."], "structure": {"cell": {"a": 4.786, "c": 21.275}, "sites": [["Sr", "3a", 0, 0, 0], ["Zn", "3b", 0, 0, 0.5], ["S", "6c", 0, 0, 0.2468], ["O", "6c", 0, 0, 0.3166], ["O", "18f", 0.0056, 0.2974, 0.2258]], "relaxed_in": "r²SCAN", "before_relaxation": {"source": "a calculated one from the Alexandria database", "space_group": "R-3", "cell": {"a": 4.844, "c": 21.839}, "sites": [["Sr", "3a", 0, 0, 0], ["Zn", "3b", 0, 0, 0.5], ["S", "6c", 0, 0, 0.2464], ["O", "6c", 0, 0, 0.3149], ["O", "18f", 0.0075, 0.2969, 0.2257]]}}, "values": {"formation_energy_eV_per_atom": -1.972, "energy_above_hull_meV_per_atom": 24, "cohesive_energy_eV_per_atom": 4.63, "band_gap_eV": 6.09, "gap_is_direct": false, "least_direct_gap_eV": 6.36, "density_g_per_cm3": 4.07, "volume_Å3_per_atom": 11.72, "magnetic_order": "none", "dimensions_of_bonding": 3, "is_polar": false, "nearest_neighbours_Å": {"S–O": 1.48, "Zn–O": 2.1, "Sr–O": 2.79}, "neighbours": {"Sr": "12 O (6 at 2.79 and 6 at 2.86 Å) [SrO₁₂ cuboctahedron]", "Zn": "6 O at 2.10 Å [ZnO₆ octahedron]", "S": "4 O at 1.48 Å", "O1": "1 S at 1.48 Å and 3 Sr at 2.79 Å", "O2": "1 S at 1.48 Å, 1 Zn at 2.10 Å (S–O–Zn 130°) and 1 Sr at 2.86 Å"}, "lowest_mixture_of_other_formulas": [{"formula": "SrSO4", "space_group": "P2_1/c", "share_of_atoms": 0.5, "formation_energy_eV_per_atom": -2.424, "structure_is_by_analogy": true}, {"formula": "ZnSO4", "space_group": "Cmcm", "share_of_atoms": 0.5, "formation_energy_eV_per_atom": -1.568, "structure_is_by_analogy": true}], "energy_above_that_mixture_meV_per_atom": 24}, "notes_on_the_results": {"notes": ["Through its 12 O, Sr shares edges with 6 Sr and 6 S, and corners with 6 Zn. Through its 6 O, Zn shares corners with 6 Sr and 6 S. Through its 4 O, S shares edges with 3 Sr, and corners with 3 Zn.", "The formation energy is relative to fcc Sr (ferromagnetic in r²SCAN, unlike the real metal; the moments lower that metal by about 8 meV per Sr atom), hcp Zn, orthorhombic S₈ and O₂ molecules.", "The SrSO₄ in the mixture lies 2 meV per atom below a measured form, which is in space group Pnma (COD 9004483).", "The ZnSO₄ in the mixture lies 2 meV per atom below a measured form, which is in space group Pnma (COD 9009831).", "No moments survive from a start with parallel spins.", "The band gap is indirect, from a point near k = (0.14, 0.43, 1) to Γ. The least direct gap lies at Γ. Here k is in the reciprocal axes of the conventional cell."]}, "run_times": {"relaxation_and_ground_state": ["The learned potential PET-MAD, first guess at the structure, which DFT may not use (12 atoms): 15 s on 4 vCPUs (AMD EPYC).", "r²SCAN single point, 2 runs (12 atoms): 9 s (81 k-points, spin-polarised) and 10 s (320 k-points) on 4 vCPUs (AMD EPYC).", "r²SCAN relaxation (12 atoms, 81 k-points, 5 steps): 9 s on 4 vCPUs (AMD EPYC).", "r²SCAN single point with band energies, 2 runs (12 atoms, 81 k-points): 7 s (bands at 31 k-points) and 13 s (bands at 68 k-points) on 4 vCPUs (AMD EPYC).", "Together these used 4.2 vCPU-minutes."]}}